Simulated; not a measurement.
{"formula": "Y3CoGa5", "space_group": "P-62m", "property": "relaxed structure and formation energy", "method": {"name": "r²SCAN", "program": "dft", "known_error": "On alloys and other crystals with few anions or none in our tests, it missed measured formation enthalpies by 0.05 eV per atom and volumes by 1.5% on average. Its competing phases and elements may have used any of our builds. Put on one zero, their energies agreed within 0.13 meV per atom in nine of ten, but about one magnetic run in fifty ended in another state."}, "notes": ["A learned potential took the relaxation's first steps, and DFT finished it. No distortion of lower symmetry was looked for, except any that an order of spins or orbitals brings, so the crystal may be unstable against one.", "The hull is built from a list of measured and predicted phases of these elements, in the same method. Most of those were relaxed by a learned potential and then loosely by DFT, which in a few left the potential's cell as it was.", "In our tests the cohesive energies of 22 transition metals missed by 0.4 eV per atom on average, and a compound carries its elements' errors in proportion.", "The states at the Fermi level are averaged over about 0.1 eV.", "A label such as Ga1 counts that element's sites, in the structure's order.", "The formation energy is relative to hcp Y (ferromagnetic in r²SCAN, unlike the real metal; the moments lower that metal by about 40 meV per Y atom), ferromagnetic fcc Co (lower in r²SCAN than its usual form) and α-Ga.", "r²SCAN puts the magnetic metals Cr, Fe and Co too low in energy beside many of their compounds, so one that has been made can seem unstable, most of all where that element is among its competing phases. In our tests, the formation energies of CoSb, Co₂P, Zr₂Co, HfCo₂, FeGe, FeSi and Cr₃Si lay about 0.1 to 0.2 eV per atom above measured ones, but those of Pt's alloys with Cr or Fe (CrPt₃, FePt, FePt₃ and Fe₃Pt) lay about as far below."], "structure": {"cell": {"a": 6.864, "c": 4.216}, "sites": [["Y", "3f", 0.4002, 0, 0], ["Co", "1a", 0, 0, 0], ["Ga", "2d", "1/3", "2/3", 0.5], ["Ga", "3g", 0.7698, 0, 0.5]], "relaxed_in": "r²SCAN", "before_relaxation": {"source": "a calculated one from the Open Quantum Materials Database", "space_group": "P-62m", "cell": {"a": 6.886, "c": 4.231}, "sites": [["Y", "3f", 0.4032, 0, 0], ["Co", "1a", 0, 0, 0], ["Ga", "2d", "1/3", "2/3", 0.5], ["Ga", "3g", 0.7695, 0, 0.5]]}}, "values": {"formation_energy_eV_per_atom": -0.66, "energy_above_hull_meV_per_atom": 26, "cohesive_energy_eV_per_atom": 4.14, "band_gap_eV": 0.0, "states_at_fermi_level_per_eV_per_atom": 0.33, "unenhanced_sommerfeld_coefficient_mJ_per_K2_per_mol_of_atoms": 0.79, "density_g_per_cm3": 6.51, "volume_Å3_per_atom": 19.11, "magnetic_order": "none", "dimensions_of_bonding": 3, "is_polar": false, "nearest_neighbours_Å": {"Co–Ga": 2.63, "Ga–Ga": 2.71, "Y–Co": 2.75}, "neighbours": {"Y": "1 Co at 2.75 Å, 10 Ga (4 at 2.97, 4 at 3.19 and 2 at 3.30 Å) and 4 Y at 3.63 Å", "Co": "6 Ga at 2.63 Å and 3 Y at 2.75 Å", "Ga1": "3 Ga at 2.71 Å and 6 Y at 2.97 Å", "Ga2": "2 Co at 2.63 Å, 4 Ga (2 at 2.71 and 2 at 2.74 Å) and 6 Y (4 at 3.19 and 2 at 3.30 Å)"}, "lowest_mixture_of_other_formulas": [{"formula": "YGa2", "space_group": "P6/mmm", "share_of_atoms": 0.667, "formation_energy_eV_per_atom": -0.773, "structure_is_from": "the Materials Project"}, {"formula": "YGa", "space_group": "Cmcm", "share_of_atoms": 0.222, "formation_energy_eV_per_atom": -0.764, "structure_is_from": "the Materials Project"}, {"formula": "Co", "share_of_atoms": 0.111}], "energy_above_that_mixture_meV_per_atom": 26}, "notes_on_the_results": {"notes": ["Learned potentials relaxed some other structures of this formula and put them higher, and DFT didn't calculate them. The nearest is in space group Amm2, and is estimated to lie about 65 meV per atom higher.", "The relaxed crystal is itself among the listed phases, one built by analogy with a form of Lu₃CoGa₅.", "No lower state came from starting with parallel or opposed spins."]}, "run_times": {"relaxation_and_ground_state": ["The learned potential PET-OMat, first guess at the structure, which DFT may not use (9 atoms): 7 s on 4 vCPUs (Intel Xeon).", "r²SCAN single point, 6 runs (9 atoms): from 8 s (360 k-points, light settings) to 26 s (360 k-points, spin-polarised, light settings) on 4 vCPUs (AMD EPYC), summing to 1.9 min.", "r²SCAN single point, 3 runs (18 atoms, 180 k-points, spin-polarised, light settings): 25 to 39 s each on 16 vCPUs (AMD EPYC), summing to 96 s.", "r²SCAN relaxation (9 atoms, 324 k-points, 5 steps): 23 s on 4 vCPUs (AMD EPYC).", "r²SCAN single point with band energies (9 atoms, 360 k-points, bands at 134 k-points): 14 s on 16 vCPUs (AMD EPYC).", "Together these used 39 vCPU-minutes."]}}